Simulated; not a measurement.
{"property": "formation energy and charge levels of a defect in a 2D semiconductor or insulator", "host": "monolayer MoSe₂ (2H)", "formula": "MoSe2", "defect": "Al on a site of Se", "symbol": "Al_Se", "series": ["Atoms on a site of Se, in monolayer MoSe₂, with what is put in changing", "Monolayers with Al on the site of an anion, with the host changing"], "method": "Plane-wave PAW DFT in our DFT code, on a free-standing monolayer that repeats only in its plane, with no symmetry and no vibrations. r²SCAN+rVV10 made 88 rough relaxations in a cell of 48 sites at one k-point, from different sites, remade bonds, random moves and net spins, and from the lowest neutral shapes among 120 relaxations in the learned potential PET-MAD and in another. r²SCAN+rVV10 relaxed the lowest few at each charge in the main cell of 108 sites at Γ, and HSE06, which has no dispersion here, relaxed the lowest few of those, and each charge's shape at the next. r²SCAN+rVV10 also tried HSE06's lowest. rev-vdW-DF2 relaxed only r²SCAN+rVV10's lowest, or failing that HSE06's. Each of these three functionals has its own lattice, which is held. Forces were brought under 0.025 eV/Å. The charges from −2 to +2 were tried. The screened hybrid is a single point on HSE06's structure. It is r²SCAN with a share of exact exchange that follows the sheet's calculated screening, from 6% at short range to 100% at long range. Spin–orbit coupling is only in the values that name it, which are single points with any moment along the normal. Each listed charge's lowest state in the main cell was tested by our DFT code's search for lower electronic states. A charged cell is corrected to a lone defect by our own form of the dielectric-slab correction (after Komsa and others, Phys. Rev. X 4, 031044), with r²SCAN+rVV10's static polarisabilities and the far atoms' potentials.", "lab_check_and_known_error": "This kind missed its lab check for levels, sites and ionisation energies, and passed it for the type of doping. The levels were measured by tunnelling in Mo and W dichalcogenides on substrates, while these sheets are free, and are themselves uncertain by 0.1 to 0.35 eV. With spin–orbit shifts added, HSE06's one-electron levels missed 21 measured depths by 0.30 eV on average (14% of the gap, against a mark of 10%), mostly by being shallower, and ordered 87% of clearly different pairs rightly. Its charge transition levels missed 12 by 0.29 eV (15%), the screened hybrid's by 0.27 (14%), and both ordered only 55% rightly. HSE06 had the measured type of doping in 24 of 26 cases, and the site, shape or spin in 10 of 14, some of them measured on thicker crystals, and two hosts' ionisation energies missed by 3% on average. Before doubtful measurements were set aside those were 25 of 29, 10 of 15 and, for three hosts, 6%. No formation energy was checked against a measurement. In r²SCAN+rVV10, and mostly in Mo and W dichalcogenides, a cell about twice as large moved formation energies and levels by 0.02 eV on average (under 1% of the mean energy or gap), though a shallow carrier's can move by 0.2. In that functional VASP repeated 49 formation energies to 0.02 eV on average (0.7% of their mean size), and 99 levels to under 0.01 eV (0.3% of the gap). In 59 cases from across this kind, a search with three times the starts found an HSE06 state that was over 0.1 eV lower (4% of a typical gap) at 10 of 195 charges, by up to 0.85 eV, though at none in a Mo or W dichalcogenide.", "definitions": "A defect counts as named while its guests stay near their sites and no other atom leaves its own by most of a bond. Other defects of the same atoms, such as swaps, weren't searched in full. Charge transition levels are thermodynamic, between the lowest shapes and spins found at each charge, and include the weakly screened energy of charging a sheet in vacuum. Of the band gaps, only the screened hybrid's and G₀W₀'s have that energy too, so a level just beyond another method's edge (a negative depth) can be inside a free sheet's gap. The screened hybrid's depths can be a few tenths of an eV too large, as its gap is mostly wider than G₀W₀'s and lacks spin–orbit coupling. A substrate or a dielectric would narrow the gap, and make donors and acceptors shallower. A carrier spreads over the cell if its mean weight on the outer half of the atoms is over 60% of that on all. A charge that is only such a carrier isn't counted, and a method that doesn't hold a charge has no value for its levels. A defect that is positive at mid-gap acts as a donor, and one that is negative as an acceptor, while a neutral one may still be a deep trap. There two charges are given where a level lies within 0.1 eV, and a neutral defect's spread carrier counts as given up. The screening length is 2π times the in-plane polarisability. One-electron levels are Kohn–Sham eigenvalues above that method's valence band, aligned by the far atoms with no charge correction. They're among the ten bands on either side of the last filled one, less those that spread over the cell. Without spin or spin–orbit coupling each holds two electrons. HSE06's solid reservoirs have r²SCAN+rVV10's cells, which are scaled to its own minimum unless they hold layers, chains or molecules. In a limit that is rich in one of the host's elements, the monolayer sets the other's, and no further compound is considered. A method in which the monolayer is unstable against its elements has no such limits. Heights count from the bent sheet, and nearest atoms are in Å from the defect's middle, with z along the normal. Moments are Hirshfeld's. A small v is a vacancy.", "notes": ["Al_Se(0) has another spin within 0.05 eV in HSE06, so its spin is undecided.", "In HSE06 the level to the charge +2 lies well inside the valence band, and isn't listed.", "In HSE06 the level to the charge -2 lies well inside the conduction band, and isn't listed.", "In HSE06 the charge +1 is stable over less than 0.15 eV, which is within the method's error."], "host_values": {"lattice_constants_Å": {"HSE06": [3.281], "r²SCAN+rVV10": [3.304], "rev-vdW-DF2": [3.304]}, "bonds_in_HSE06_Å": {"Mo–Se": [2.51]}, "band_gap_eV": {"HSE06": 1.98, "screened hybrid": 2.44, "r²SCAN+rVV10": 1.57, "rev-vdW-DF2": 1.49, "r²SCAN+rVV10 with spin–orbit coupling": 1.46, "G₀W₀ from r²SCAN, on HSE06's structure": 2.18}, "valence_band_from_the_vacuum_eV": {"HSE06": -5.72, "screened hybrid": -5.99, "r²SCAN+rVV10": -5.58, "rev-vdW-DF2": -5.53, "r²SCAN+rVV10 with spin–orbit coupling": -5.48}, "static_screening_length_in_r²SCAN+rVV10_Å": 49.5, "carriers_trapped_by_the_perfect_sheet": {"about": "In the same cells and methods, the sheet with no defect was searched for a pair of holes or of electrons that traps itself, from joined atoms and broken bonds, and in HSE06 for a single carrier, from a few distortions. A positive depth means that they are lower trapped than in the band, and a negative one that the state is metastable. No barrier to trapping was calculated, and none of this was checked against a measurement.", "states": [{"carriers": "an electron", "structure_in_HSE06": "No bond is made or broken. The largest moment is 0.53 μB, on Mo.", "transition": "(0/-1)", "below_the_conduction_band_eV": {"HSE06": -0.29, "screened hybrid": -0.07}}]}, "formation_energy_eV_per_formula_unit": {"HSE06": -2.31, "r²SCAN+rVV10": -2.05, "rev-vdW-DF2": -1.85}}, "formation_energy_when_neutral_eV": {"from fcc Al and solid Se (P3_121)": {"HSE06": 3.3, "r²SCAN+rVV10": 3.44, "rev-vdW-DF2": 3.29}, "on the two limits": "They are lower bounds, since a guest's own compounds with the host's elements may form first, which can raise them by several eV.", "Mo-rich, with Al from fcc Al": {"HSE06": 2.15, "r²SCAN+rVV10": 2.42, "rev-vdW-DF2": 2.36}, "Se-rich, with Al from fcc Al": {"HSE06": 3.3, "r²SCAN+rVV10": 3.44, "rev-vdW-DF2": 3.29}}, "charge_with_the_Fermi_level_at_mid_gap": {"HSE06": "0 or -1", "screened hybrid": "0", "r²SCAN+rVV10": "0 or -1", "rev-vdW-DF2": "0 or -1"}, "charges_stable_within_the_gap": {"HSE06": [1, 0, -1], "screened hybrid": [1, 0, -1]}, "charge_transition_levels": [{"transition": "(+1/0)", "from_the_vacuum_eV": {"HSE06": -5.6, "screened hybrid": -5.57, "r²SCAN+rVV10": -5.58, "rev-vdW-DF2": -5.52, "r²SCAN+rVV10 with spin–orbit coupling": -5.57}, "above_the_valence_band_eV": {"HSE06": 0.12, "screened hybrid": 0.42, "r²SCAN+rVV10": 0.0, "rev-vdW-DF2": 0.01, "r²SCAN+rVV10 with spin–orbit coupling": -0.09}, "below_the_conduction_band_eV": {"HSE06": 1.86, "screened hybrid": 2.02, "r²SCAN+rVV10": 1.57, "rev-vdW-DF2": 1.48, "r²SCAN+rVV10 with spin–orbit coupling": 1.55}}, {"transition": "(0/-1)", "from_the_vacuum_eV": {"HSE06": -4.69, "screened hybrid": -4.59, "r²SCAN+rVV10": -4.7, "rev-vdW-DF2": -4.86, "r²SCAN+rVV10 with spin–orbit coupling": -4.69}, "above_the_valence_band_eV": {"HSE06": 1.03, "screened hybrid": 1.4, "r²SCAN+rVV10": 0.88, "rev-vdW-DF2": 0.67, "r²SCAN+rVV10 with spin–orbit coupling": 0.79}, "below_the_conduction_band_eV": {"HSE06": 0.94, "screened hybrid": 1.04, "r²SCAN+rVV10": 0.69, "rev-vdW-DF2": 0.82, "r²SCAN+rVV10 with spin–orbit coupling": 0.68}}], "agreement_of_the_methods": "HSE06, r²SCAN+rVV10 and rev-vdW-DF2 agree on the sign of the formation energy from the elements, and span 0.15 eV, or 4% of the largest. HSE06, screened hybrid, r²SCAN+rVV10 and rev-vdW-DF2 agree on its charge at mid-gap, though a level lies close to there. From the vacuum, the 4 functionals' (+1/0) levels span 0.08 eV, or 4% of HSE06's gap. From the vacuum, the 4 functionals' (0/-1) levels span 0.27 eV, or 14% of HSE06's gap.", "states": [{"charge": 1, "method": "HSE06", "net_spin_μB": 2, "structure": "One Al lies 0.37 Å outwards and 0.55 Å sideways from a site of Se, with 3 Mo at 2.71 (×2) and 3.09 Å and 2 Se at 2.75 Å.", "largest_moments_μB": ["Al 0.64", "Mo 0.60", "Mo 0.60", "Mo -0.12", "Mo -0.08"], "Bader_charges_e": ["Al +0.90"], "one_electron_levels_in_the_gap_eV": {"HSE06": ["1.00: up, empty, 63% on Mo, 26% on Se, 11% on Al", "1.10: down, empty, 64% on Mo, 27% on Se, 9% on Al", "1.20: down, empty, 62% on Mo, 27% on Se, 11% on Al", "1.58: down, empty, 40% on Mo, 37% on Al, 23% on Se"], "r²SCAN+rVV10 with spin–orbit coupling": ["0.55: empty", "0.63: empty", "0.69: empty", "1.22: empty"]}, "charge_correction_eV": 0.73, "nearest_atoms": ["Al 0.00 0.00 1.96", "Mo 0.00 -2.34 -0.06", "Mo -1.66 0.37 -0.15", "Mo 1.66 0.37 -0.15", "Se 1.60 2.21 1.63", "Se -1.61 2.21 1.63", "Se 1.61 -3.31 1.62", "Se -1.61 -3.31 1.62", "Se -3.24 -0.55 1.59", "Se 3.24 -0.55 1.59", "Se 0.00 -0.54 -1.78", "Mo 0.00 3.20 -0.04"], "next_states_found": [{"higher_by_eV": {"HSE06": 0.05}, "net_spin_μB": 2, "structure": "One Al lies on a site of Se, with 3 Mo at 2.55 Å."}, {"higher_by_eV": {"HSE06": 0.15}, "net_spin_μB": 0, "structure": "One Al lies 0.59 Å sideways from a site of Se, with 3 Mo at 2.48 (×2) and 2.88 Å and 2 Se at 2.73 Å."}]}, {"charge": 0, "method": "HSE06", "net_spin_μB": 3, "structure": "One Al lies 0.28 Å outwards from a site of Se, with 3 Mo at 2.74 Å.", "largest_moments_μB": ["Al 0.78", "Mo 0.62", "Mo 0.62", "Mo 0.62", "Mo -0.06", "Mo -0.06", "Mo -0.06"], "Bader_charges_e": ["Al +0.76"], "one_electron_levels_in_the_gap_eV": {"HSE06": ["0.02 (×2): up, filled, 50% on Mo, 28% on Al, 24% on Se", "1.38 (×2): down, empty, 61% on Mo, 26% on Se, 13% on Al", "1.93: down, empty, 40% on Mo, 37% on Al, 23% on Se"], "r²SCAN+rVV10 with spin–orbit coupling": ["0.01: filled", "0.85 (×2): empty"]}, "nearest_atoms": ["Al 0.00 0.00 1.87", "Mo 0.00 -1.88 -0.12", "Mo 1.63 0.94 -0.12", "Mo -1.63 0.94 -0.12", "Se 1.61 -2.79 1.61", "Se -1.61 2.79 1.60", "Se 3.22 0.00 1.61", "Se 1.60 2.79 1.61", "Se -3.22 0.00 1.60", "Se -1.61 -2.79 1.61", "Se 0.00 0.00 -1.76"], "next_states_found": [{"higher_by_eV": {"HSE06": 0.05}, "net_spin_μB": 1, "structure": "One Al lies 0.14 Å inwards and 0.11 Å sideways from a site of Se, with 3 Mo at 2.46 and 2.54 (×2) Å."}, {"higher_by_eV": {"HSE06": 0.17}, "net_spin_μB": 1, "structure": "One Al lies 0.20 Å outwards and 0.08 Å sideways from a site of Se, with 3 Mo at 2.66 (×2) and 2.74 Å. Its moments are opposed (a broken-symmetry state), so this isn't a true gap between multiplets."}]}, {"charge": -1, "method": "HSE06", "net_spin_μB": 0, "structure": "One Al lies 0.26 Å inwards from a site of Se, with 3 Mo at 2.48 Å.", "Bader_charges_e": ["Al +1.47"], "one_electron_levels_in_the_gap_eV": {"HSE06": ["0.29 (×2): filled, 63% on Mo, 26% on Se, 11% on Al"], "r²SCAN+rVV10 with spin–orbit coupling": ["0.26 (×2): filled", "0.32 (×2): filled"]}, "charge_correction_eV": 0.68, "nearest_atoms": ["Al 0.00 0.00 1.36", "Mo 0.00 -2.02 -0.08", "Mo 1.75 1.01 -0.08", "Mo -1.75 1.01 -0.08", "Se 0.00 0.00 -1.60", "Se -3.27 0.00 1.63", "Se -1.64 2.84 1.63", "Se 1.63 -2.83 1.63", "Se 3.27 0.00 1.63", "Se 1.63 2.84 1.63", "Se -1.64 -2.83 1.63"], "next_states_found": [{"higher_by_eV": {"HSE06": 0.32}, "net_spin_μB": 2, "structure": "One Al lies 0.17 Å outwards and 0.11 Å sideways from a site of Se, with 3 Mo at 2.63, 2.68 and 2.71 Å."}]}], "lowest_neutral_shapes_of_the_search": [{"method": "r²SCAN+rVV10, roughly, in the small cell", "above_the_lowest_eV": 0.0, "net_spin_μB": 3, "structure": "One Al lies 0.27 Å outwards from a site of Se, with 3 Mo at 2.74 (×2) and 2.75 Å."}, {"method": "r²SCAN+rVV10, roughly, in the small cell", "above_the_lowest_eV": 0.04, "net_spin_μB": 1, "structure": "One Al lies 0.14 Å inwards and 0.09 Å sideways from a site of Se, with 3 Mo at 2.48 and 2.55 (×2) Å."}, {"method": "r²SCAN+rVV10, roughly, in the small cell", "above_the_lowest_eV": 2.09, "net_spin_μB": 1, "structure": "One Mo lies 0.19 Å along the normal and 1.13 Å sideways from a site of Mo, with 1 Al at 2.47 Å, 6 Se at 2.48, 2.51, 2.58, 2.77, 2.82 and 3.09 Å and 3 Mo at 2.55, 2.69 and 3.36 Å. From it, that site's other neighbours are 1 Se at 4.22 Å. One Al lies 1.32 Å from the sheet's middle plane, bridging two atoms, with 3 Se at 2.29, 2.66 and 2.85 Å and 3 Mo at 2.47, 2.71 and 2.73 Å. A site of Se is empty, and around it Mo–Mo is 3.19 Å, against 3.30 Å in the perfect sheet. Those two sites are 2.53 Å apart. The sheet bends by 0.2 Å across the cell."}], "run_times": ["r²SCAN+rVV10 single point in our DFT code (48 atoms): 16 s on 4 vCPUs (AMD EPYC).", "r²SCAN+rVV10 rough relaxations of the search, up to eight in turn, in our DFT code, 22 runs (48 atoms): 42 to 3,656 s each on 4 vCPUs (AMD EPYC, Intel Xeon).", "relaxations with a learned potential, and not DFT (48 atoms): 10 s on one shared H100.", "relaxations with the learned potential PET-MAD, and not DFT (48 atoms): 87 s on 16 vCPUs (AMD EPYC).", "r²SCAN+rVV10 single point in our DFT code, 7 runs (108 atoms): 37 to 211 s each on 16 vCPUs (AMD EPYC, Intel Xeon).", "r²SCAN+rVV10 relaxation in our DFT code, 13 runs (108 atoms): 79 to 478 s each on 16 vCPUs (AMD EPYC, Intel Xeon).", "HSE06 single point in our DFT code (108 atoms): 18 s on one H200.", "HSE06 relaxation in our DFT code, 11 runs (108 atoms): 12 to 31 s each on one H200.", "HSE06 relaxation in our DFT code, 6 runs (108 atoms): 182 to 923 s each on 16 vCPUs (AMD EPYC, Intel Xeon).", "HSE06 relaxation in our DFT code (108 atoms): 25 s on one H100.", "HSE06 search for a lower electronic state in our DFT code, 4 runs (108 atoms): 883 to 2,000 s each on 32 vCPUs (Intel Xeon).", "r²SCAN+rVV10 search for a lower electronic state in our DFT code, 9 runs (108 atoms): 195 to 2,514 s each on 16 vCPUs (AMD EPYC, Intel Xeon).", "screened hybrid single point in our DFT code (108 atoms): 23 s on one H200.", "screened hybrid single point with a search for a lower electronic state in our DFT code, 2 runs (108 atoms): 3,495 to 5,573 s each on 32 vCPUs (AMD EPYC, AMD EPYC 9755).", "rev-vdW-DF2 single point in our DFT code (108 atoms): 30 s on 16 vCPUs (AMD EPYC).", "rev-vdW-DF2 relaxation with a search for a lower electronic state in our DFT code, 5 runs (108 atoms): 78 to 358 s each on 16 vCPUs (Intel Xeon).", "r²SCAN+rVV10 spin–orbit single point in our DFT code (108 atoms): 14 s on one H200.", "r²SCAN+rVV10 spin–orbit single point with a search for a lower electronic state in our DFT code, 2 runs (108 atoms): 850 to 1,246 s each on 32 vCPUs (AMD EPYC, AMD EPYC 9755).", "HSE06 search for a lower electronic state in our DFT code, 3 runs (108 atoms): 38 to 63 s each on one H200.", "HSE06 search for a lower electronic state in our DFT code (108 atoms): 93 s on one H100.", "screened hybrid single point with a search for a lower electronic state in our DFT code, 3 runs (108 atoms): 39 to 100 s each on one H200.", "r²SCAN+rVV10 spin–orbit single point with a search for a lower electronic state in our DFT code, 3 runs (108 atoms): 18 to 60 s each on one H200."]}